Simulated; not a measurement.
{"reaction": "[Cu(C₃H₄N₂)₂(H₂O)₃]²⁺ + C₃H₄N₂ ⇌ [Cu(C₃H₄N₂)₃(H₂O)₂]²⁺ + H₂O", "what": "Binding of C₃H₄N₂, to give Cu(II) with 3 × imidazole, at a net charge of +2", "ligand": {"name": "imidazole", "as_a_neutral_molecule": "C₃H₄N₂", "SMILES_without_its_movable_protons,_and_with_its_donors_numbered": "c1c[n-:1]c[n:2]1"}, "about": "An equilibrium in water at 25 °C and infinite dilution, of the sort that decides what wet etches, cleans and polishes dissolve and keep in solution. A complex here has one central atom, and is given in its lowest form found, with whatever number of bound waters that has. Ions and ligands are crossed to fill series, so many of these species would really precipitate, polymerise or react further, or form too slowly to be seen, and none of that is considered.", "series": ["Binding of C₃H₄N₂, to give M(II) with 3 × imidazole, at a net charge of +2", "Binding of L, with a charge of 0, to give Cu(II) with 3 × L, at a net charge of +2", "Binding of C₃H₄N₂, to give Cu(II) with n × imidazole, at a net charge of +2"], "method": {"solvent": "There are two models of the water, both inside a continuum. The fuller one gives each solute 12 explicit outer waters, beyond any that are bound to its centre. The other has no outer waters. The continuum has no hydrogen bonds, and hydrates small or highly charged ions too weakly, so without outer waters a reaction that neutralises charge is often too favourable by many powers of ten.", "structures": "The learned potential OrbMol-v2, with a cheap continuum and corrections from DFT, searched the number of bound waters, the donors, the protons' places, the shape and the conformation. The lowest forms were then relaxed in B3LYP-D4 by PySCF, in C-PCM water with SMD's radii, with def2-SVP on H to F, def2-TZVP on heavier atoms (less the main groups' f functions), and diffuse functions on N, chalcogens and halogens. They were ranked by their free energy in ωB97M-V, the main method, less 8 kJ/mol for each bound water, which is our estimate of its gain from outer waters. The lowest was given outer waters, as were any close second and any likely form with one or two more bound waters, which may last only among outer ones. The lowest of those was then taken, by that method and the potential's vibrations, or by DFT's own where those were in doubt. It's used in every method. The model with no outer waters uses the form from which that cluster was begun, which needn't be its own lowest. Except under its clusters, a species is described below as it is with no outer waters.", "outer_waters": "The learned potential searched about 250 arrangements of the outer waters on that form, and B3LYP-D4 relaxed the whole of the likeliest cluster in which the solute keeps its protons and ligands. Its vibrations are from one-sided differences of DFT's forces, less the potential's estimate of their anharmonic error. A solute X has the chemical potential of X(H₂O)₁₂, less that of (H₂O)₁₂ at a twelfth of the liquid's concentration. One minimum so stands for the liquid's many arrangements. Bound waters may come off as it relaxes, which leaves more than 12 outer ones, and those further ones are subtracted at water's own chemical potential. The solute's conformation isn't searched again among the waters, so it may keep an inner hydrogen bond that they would really open. A free ligand, or an ion with only water's ligands, usually has the mean of two or three independent searches. Any CCSD(T) value with outer waters is ωB97M-V's, plus what CCSD(T) changes in the reaction without them, in which each proton is for this counted as H₃O⁺ less H₂O. There is none if a species has another form among the waters.", "free_energies": "All methods share the terms for nuclear motion: a rigid rotor with B3LYP-D4's unscaled harmonic vibrations, from differences of its forces, with Grimme's free-rotor entropy for modes under about 100 cm⁻¹. Small imaginary wavenumbers, which waters' nearly free turns often give, count as real. The terms include the spin's multiplicity and the symmetry number, which for a complex and its clusters is that of its donors on the nearest ideal polyhedron, halved if it's chiral and its ligand isn't. A linear complex has the whole molecule's, if that is larger. Other forms, conformers and orbital degeneracy aren't counted. Solutes are at 1 mol/L, and water is the pure liquid.", "energies": "Final energies are single points by PySCF, in the def2-TZVPD basis with density fitting, in SMD's continuum of water at 25 °C, with SMD18's radii for Br and I and at least 2 Å for each metal. Elements past Kr have def2's scalar-relativistic core potentials, and there is no other relativity, no spin–orbit coupling and no counterpoise correction. The second continuum is C-PCM, with 1.2 times the van der Waals radii (1.32 Å for H, and at least 2.4 Å for metals) and no surface tensions. The values in a vacuum are on the same structures. There most ions with two or more negative charges don't bind their last electrons, which only the basis holds in. Open shells are unrestricted. Several fillings of the centre's open shell were tried where its levels lie close.", "water": "With outer waters, a water molecule's chemical potential is the step from (H₂O)₁₂ to (H₂O)₁₃, by the means of about 16 searches of each. Without them, it's that of one molecule in the continuum, at 55.34 mol/L.", "properties": "Charges, spins and Wiberg's bond orders are of ωB97M-V's orbitals in SMD, in intrinsic atomic orbitals that are built on the free atoms' Hartree–Fock orbitals. The frontier levels are that calculation's too, where the lowest empty one is often a diffuse state, and the dipole is about the centre of mass.", "tests": "Of 464 species that were searched again with twice the starts, 13 came out over 14 kJ/mol lower with outer waters, which is 2.5 powers of ten in a constant, and 13 as much higher. The largest fall was 25 kJ/mol. Of 925 searches of outer waters on ions that had several, 1 ended over 25 kJ/mol above their middle one, or the lower of two. Such a stray is left out, but wouldn't be noticed in a complex with a ligand, which nearly always has only one. In 189 reactions with no outer waters, ωB97M-V/def2-QZVPPD was 2.9 kJ/mol from the main method on average (4.2% of their free energies' mean size). In 189 reactions with no outer waters, ωB97M-V by Psi4 was 0.9 kJ/mol from the main method on average (1.3% of their free energies' mean size).", "runs": "The runs below include those on rival forms, whose warnings needn't apply to the forms that are used."}, "results": [{"model": "with 12 outer waters", "equation": "[Cu(C₃H₄N₂)₂(H₂O)₃]²⁺ + C₃H₄N₂ ⇌ [Cu(C₃H₄N₂)₃(H₂O)₂]²⁺ + H₂O", "known_error": "Against 553 binding constants that were measured, or follow from measured constants, ωB97M-V's values with 12 outer waters were 2.5 powers of ten off on average (50% of their mean size), with a mean error of +1.8. The other methods' average misses were: PBE0-D3(BJ) 3.3, r²SCAN-D4 2.9, CCSD(T) 2.5 (on 131). Between like-charged cases that differ only in the ion or the ligand, the 2741 changes were off by 67% of their measured mean size, and 92% of the 1754 of a power of ten or more had the right sign. Within one oxidation state, the 2708 changes were off by 67% of their measured mean size, and 92% of the 1736 of a power of ten or more had the right sign. The check of ωB97M-V, whose marks were 2 powers of ten, 50% and 85%, was missed. For the 270 with a ligand that we class, like this one, as binding by one donor, the mean error was +0.3, with a standard deviation of 1.9. For the 78 with this case's charges, the mean error was +2.4, with a standard deviation of 1.8. For the 59 with this ion, the mean error was +2.8, with a standard deviation of 2.0. For the 24 with this ligand, the mean error was +1.0, with a standard deviation of 1.2.", "scatter": "Independent searches of one solute's outer waters scatter by about 6 kJ/mol, which here is a standard deviation of about 1.5 in the value.", "log₁₀ K of binding": {"ωB97M-V": 4.3, "PBE0-D3(BJ)": 4.8, "r²SCAN-D4": 3.6}, "agreement": "The 3 methods agree in sign, and span 1.2, or 28% of ωB97M-V's value. They share the structures and the model of the water, whose errors aren't in that spread."}, {"model": "with no outer waters", "equation": "[Cu(C₃H₄N₂)₂(H₂O)₄]²⁺ + C₃H₄N₂ ⇌ [Cu(C₃H₄N₂)₃(H₂O)₂]²⁺ + 2 H₂O", "known_error": "Against 553 binding constants that were measured, or follow from measured constants, ωB97M-V's values with no outer waters were 9.3 powers of ten off on average (185% of their mean size), with a mean error of +9.3. The other methods' average misses were: PBE0-D3(BJ) 10.0, r²SCAN-D4 10.1, LC-ωPBE-D3(BJ) 10.4, CCSD(T) 9.1 (on 188). Between like-charged cases that differ only in the ion or the ligand, the 2741 changes were off by 121% of their measured mean size, and 93% of the 1754 of a power of ten or more had the right sign. Within one oxidation state, the 2708 changes were off by 120% of their measured mean size, and 93% of the 1736 of a power of ten or more had the right sign. The check of ωB97M-V, whose marks were 2 powers of ten, 50% and 85%, was missed. For the 270 with a ligand that we class, like this one, as binding by one donor, the mean error was +6.9, with a standard deviation of 5.1. For the 78 with this case's charges, the mean error was +4.3, with a standard deviation of 3.5. For the 59 with this ion, the mean error was +9.6, with a standard deviation of 5.4. For the 24 with this ligand, the mean error was +1.2, with a standard deviation of 1.1.", "log₁₀ K of binding": {"ωB97M-V": 5.5, "PBE0-D3(BJ)": 6.5, "r²SCAN-D4": 5.9, "LC-ωPBE-D3(BJ)": 8.0}, "agreement": "The 4 methods agree in sign, and span 2.5, or 45% of ωB97M-V's value. They share the structures and the model of the water, whose errors aren't in that spread.", "in_another_continuum": {"ωB97M-V in C-PCM": 6.6}}], "free_energy's_parts_kJ_per_mol": {"ωB97M-V energy in a vacuum": -79.6, "ωB97M-V SMD solvation": 56.0, "B3LYP-D4 nuclear motion, with spin and symmetry": -7.5, "total with no outer waters": -31.2, "ωB97M-V change to the model with outer waters": 6.6, "total with 12 outer waters": -24.6}, "species": [{"species": "[Cu(C₃H₄N₂)₂(H₂O)₄]²⁺", "spin": "doublet", "spins_tried": ["doublet"], "ωB97M-V_⟨S²⟩": 0.752, "coordination_number": 6, "shape": "octahedral", "opposite_each_other": ["H₂O and H₂O", "H₂O and ring N of C₃H₄N₂", "H₂O and ring N of C₃H₄N₂"], "bonds_to_the_centre": [{"donor": "ring N of C₃H₄N₂", "B3LYP-D4_lengths_Å": [1.987, 1.989], "ωB97M-V_bond_orders": [0.26, 0.26]}, {"donor": "H₂O", "B3LYP-D4_lengths_Å": [2.067, 2.076, 2.398, 2.425], "ωB97M-V_bond_orders": [0.15, 0.15, 0.06, 0.05]}], "ωB97M-V_charges_e": {"Cu": 1.39, "C₃H₄N₂, on average": 0.17, "H₂O, on average": 0.07}, "ωB97M-V_spin_on_the_centre": 0.75, "the_ligands'_movable_protons_are_on": {"ring N": 2}, "most_positive_proton": {"on": "O", "ωB97M-V_charge_e": 0.436, "B3LYP-D4_bond_length_Å": 0.972}, "ωB97M-V_levels_eV": {"highest filled": -9.327, "lowest empty": -0.547}, "ωB97M-V_dipole_D": 3.56, "ωB97M-V_SMD_solvation_energy_kJ_per_mol": -749.3, "B3LYP-D4_zero_point_energy_kJ_per_mol": 641.2, "symmetry_number": 2, "searched": {"relaxations by the learned potential": 440, "constitutions ranked by DFT": 22, "forms that DFT began to relax": 9}, "other_forms": [{"form": "[Cu(C₃H₄N₂)₂(H₂O)₃]²⁺", "spin": "doublet", "shape": "square pyramidal", "donors": {"ring N of C₃H₄N₂": 2, "H₂O": 3}, "the_ligands'_movable_protons_are_on": {"ring N": 2}, "free_energy_above_it_with_no_outer_waters_kJ_per_mol": {"ωB97M-V": 0.7, "PBE0-D3(BJ)": -2.5, "r²SCAN-D4": -0.4, "LC-ωPBE-D3(BJ)": -5.3}}], "its_clusters_with_outer_waters": [{"its_form_in_this_cluster": {"form": "[Cu(C₃H₄N₂)₂(H₂O)₃]²⁺", "spin": "doublet", "shape": "square pyramidal", "donors": {"ring N of C₃H₄N₂": 2, "H₂O": 3}, "the_ligands'_movable_protons_are_on": {"ring N": 2}}, "hydrogen_bonds_given_to_the_outer_waters": 6, "hydrogen_bonds_taken_from_them": 2, "ωB97M-V_charge_on_them_e": 0.38, "B3LYP-D4_bonds_to_the_centre_Å": {"ring N of C₃H₄N₂": [1.982, 1.992], "H₂O": [2.007, 2.038, 2.302]}, "ωB97M-V_chemical_potential_less_that_with_no_outer_waters_kJ_per_mol": -14.8}]}, {"species": "C₃H₄N₂", "spin": "singlet", "the_ligands'_movable_protons_are_on": {"ring N": 1}, "most_positive_proton": {"on": "N", "ωB97M-V_charge_e": 0.364, "B3LYP-D4_bond_length_Å": 1.018}, "ωB97M-V_most_negative_donor's_charge_e": -0.49, "ωB97M-V_levels_eV": {"highest filled": -8.855, "lowest empty": 1.302}, "ωB97M-V_dipole_D": 5.42, "ωB97M-V_SMD_solvation_energy_kJ_per_mol": -39.2, "B3LYP-D4_zero_point_energy_kJ_per_mol": 186.9, "symmetry_number": 1, "searched": {"relaxations by the learned potential": 132, "constitutions ranked by DFT": 1, "forms that DFT began to relax": 1}, "its_clusters_with_outer_waters": [{"hydrogen_bonds_given_to_the_outer_waters": 1, "hydrogen_bonds_taken_from_them": 1, "ωB97M-V_charge_on_them_e": -0.06, "ωB97M-V_chemical_potential_less_that_with_no_outer_waters_kJ_per_mol": 12.3}, {"hydrogen_bonds_given_to_the_outer_waters": 1, "hydrogen_bonds_taken_from_them": 2, "ωB97M-V_charge_on_them_e": -0.07, "ωB97M-V_chemical_potential_less_that_with_no_outer_waters_kJ_per_mol": 14.3}, {"hydrogen_bonds_given_to_the_outer_waters": 1, "hydrogen_bonds_taken_from_them": 2, "ωB97M-V_charge_on_them_e": -0.08, "ωB97M-V_chemical_potential_less_that_with_no_outer_waters_kJ_per_mol": 11.4}]}, {"species": "[Cu(C₃H₄N₂)₃(H₂O)₂]²⁺", "spin": "doublet", "spins_tried": ["doublet"], "ωB97M-V_⟨S²⟩": 0.752, "coordination_number": 5, "shape": "square pyramidal", "opposite_each_other": ["H₂O and ring N of C₃H₄N₂", "ring N of C₃H₄N₂ and ring N of C₃H₄N₂"], "bonds_to_the_centre": [{"donor": "ring N of C₃H₄N₂", "B3LYP-D4_lengths_Å": [1.986, 1.987, 2.004], "ωB97M-V_bond_orders": [0.24, 0.24, 0.26]}, {"donor": "H₂O", "B3LYP-D4_lengths_Å": [2.097, 2.324], "ωB97M-V_bond_orders": [0.14, 0.05]}], "ωB97M-V_charges_e": {"Cu": 1.36, "C₃H₄N₂, on average": 0.17, "H₂O, on average": 0.07}, "ωB97M-V_spin_on_the_centre": 0.71, "the_ligands'_movable_protons_are_on": {"ring N": 3}, "most_positive_proton": {"on": "O", "ωB97M-V_charge_e": 0.435, "B3LYP-D4_bond_length_Å": 0.971}, "ωB97M-V_levels_eV": {"highest filled": -9.268, "lowest empty": -0.486}, "ωB97M-V_dipole_D": 2.04, "ωB97M-V_SMD_solvation_energy_kJ_per_mol": -670.9, "B3LYP-D4_zero_point_energy_kJ_per_mol": 706.9, "symmetry_number": 1, "searched": {"relaxations by the learned potential": 264, "constitutions ranked by DFT": 7, "forms that DFT began to relax": 9}, "other_forms": [{"form": "[Cu(C₃H₄N₂)₃(H₂O)₃]²⁺", "spin": "doublet", "shape": "octahedral", "donors": {"ring N of C₃H₄N₂": 3, "H₂O": 3}, "the_ligands'_movable_protons_are_on": {"ring N": 3}, "free_energy_above_it_with_no_outer_waters_kJ_per_mol": {"ωB97M-V": 5.7, "PBE0-D3(BJ)": 9.6, "r²SCAN-D4": 6.7, "LC-ωPBE-D3(BJ)": 11.2}}, {"form": "[Cu(C₃H₄N₂)₃(H₂O)]²⁺", "spin": "doublet", "shape": "square planar", "donors": {"ring N of C₃H₄N₂": 3, "H₂O": 1}, "the_ligands'_movable_protons_are_on": {"ring N": 3}, "free_energy_above_it_with_no_outer_waters_kJ_per_mol": {"ωB97M-V": 12.2, "PBE0-D3(BJ)": 8.7, "r²SCAN-D4": 12.4, "LC-ωPBE-D3(BJ)": 7.1}}], "B3LYP-D4_harmonic_wavenumbers_cm⁻¹": "25 28 38 46 49 55 64 65 91 93 127 140 155 166 169 197 205 223 229 234 255 312 317 336 416 426 601 618 620 623 656 659 664 684 688 693 760 761 764 860 860 863 891 892 893 931 932 933 958 963 965 1075 1077 1078 1099 1100 1100 1140 1140 1143 1201 1206 1207 1283 1283 1283 1376 1377 1378 1459 1460 1460 1538 1541 1543 1577 1578 1581 1582 1583 3272 3276 3276 3287 3287 3290 3294 3295 3295 3595 3596 3597 3746 3764 3824 3841", "B3LYP-D4_atoms_Å": "Cu 0.000 0.000 0.000; C 1.356 -3.343 -2.086; C 0.666 -2.161 -1.993; N 0.851 -1.640 -0.726; C 1.632 -2.485 -0.064; N 1.955 -3.522 -0.859; H 1.473 -4.055 -2.898; H 0.056 -1.658 -2.739; H 1.968 -2.377 0.964; C -1.503 3.793 0.881; C -0.480 2.886 0.774; N -1.001 1.683 0.338; C -2.309 1.854 0.182; N -2.642 3.119 0.501; H -1.521 4.835 1.188; H 0.579 3.013 0.979; H -3.021 1.101 -0.145; C -2.625 -1.690 2.785; C -1.814 -0.685 2.323; N -1.285 -1.069 1.105; C -1.764 -2.277 0.832; N -2.579 -2.678 1.826; H -3.216 -1.788 3.691; H -1.577 0.272 2.778; H -1.547 -2.871 -0.052; O 1.516 0.291 1.737; O 1.233 1.109 -1.284; H 0.784 1.827 -1.761; H 1.073 0.700 2.497; H -3.584 3.506 0.465; H 2.548 -4.306 -0.591; H -3.075 -3.567 1.857; H 2.221 0.915 1.503; H 1.683 0.582 -1.965", "forms_compared_with_outer_waters": {"about": "Each is from its own search, and as DFT left it. Their free energies are by ωB97M-V and the learned potential's vibrations, and are unsure by about 10 kJ/mol. ", "forms": [{"form": "[Cu(C₃H₄N₂)₃(H₂O)₂]²⁺", "spin": "doublet", "shape": "square pyramidal", "donors": {"ring N of C₃H₄N₂": 3, "H₂O": 2}, "the_ligands'_movable_protons_are_on": {"ring N": 3}, "free_energy_kJ_per_mol": 0}, {"form": "[Cu(C₃H₄N₂)₃(H₂O)₃]²⁺", "spin": "doublet", "shape": "octahedral", "donors": {"ring N of C₃H₄N₂": 3, "H₂O": 3}, "the_ligands'_movable_protons_are_on": {"ring N": 3}, "free_energy_kJ_per_mol": 6}]}, "its_clusters_with_outer_waters": [{"hydrogen_bonds_given_to_the_outer_waters": 6, "hydrogen_bonds_taken_from_them": 1, "ωB97M-V_charge_on_them_e": 0.39, "B3LYP-D4_bonds_to_the_centre_Å": {"ring N of C₃H₄N₂": [1.996, 2.001, 2.011], "H₂O": [2.046, 2.348]}, "ωB97M-V_chemical_potential_less_that_with_no_outer_waters_kJ_per_mol": -13.7}], "the_first_cluster's_B3LYP-D4_atoms_Å": "Cu 0.000 0.000 0.000; C 0.397 -3.164 -2.711; C -0.197 -2.002 -2.280; N 0.356 -1.651 -1.065; C 1.257 -2.579 -0.766; N 1.308 -3.507 -1.738; H 0.250 -3.762 -3.606; H -0.967 -1.402 -2.757; H 1.874 -2.604 0.127; C -0.733 3.611 2.007; C -0.009 2.460 1.817; N -0.600 1.730 0.806; C -1.656 2.425 0.395; N -1.766 3.567 1.099; H -0.603 4.441 2.696; H 0.885 2.116 2.328; H -2.343 2.132 -0.396; C -1.362 -1.779 3.553; C -0.734 -0.774 2.861; N -0.752 -1.086 1.516; C -1.380 -2.254 1.401; N -1.763 -2.699 2.612; H -1.551 -1.917 4.615; H -0.279 0.138 3.236; H -1.567 -2.789 0.474; O 2.178 0.097 0.873; O 0.426 1.056 -1.700; H 0.748 1.973 -1.506; H 2.214 -0.256 1.774; H -2.509 4.286 0.977; H 1.975 -4.302 -1.751; H -2.273 -3.586 2.798; H 2.532 1.020 0.930; H 1.140 0.630 -2.241; O -6.213 4.330 1.400; H -6.154 3.362 1.388; H -6.522 4.544 2.295; O 5.093 -3.328 -0.727; H 5.953 -3.342 -1.178; H 5.311 -3.458 0.211; O 3.243 2.591 0.675; H 4.007 2.379 0.070; H 3.610 3.086 1.423; O 1.514 3.486 -1.221; H 2.085 3.314 -0.432; H 0.967 4.256 -1.003; O -3.774 5.507 0.845; H -4.655 5.100 1.025; H -3.853 5.903 -0.037; O 5.047 1.826 -1.181; H 4.826 0.868 -1.147; H 4.537 2.158 -1.957; O 3.998 -0.753 -1.032; H 4.372 -1.653 -0.906; H 3.370 -0.598 -0.289; O 3.318 2.638 -3.239; H 2.653 3.050 -2.648; H 2.985 1.727 -3.377; O 3.421 -5.371 -1.661; H 4.067 -4.723 -1.298; H 3.370 -6.077 -0.998; O 2.454 -0.044 -3.130; H 3.041 -0.425 -2.425; H 2.141 -0.793 -3.658; O -3.172 -5.079 3.079; H -2.710 -5.705 3.657; H -4.024 -4.885 3.539; O -5.560 -4.492 4.344; H -5.619 -3.553 4.584; H -6.328 -4.643 3.770"}], "run_times": ["a search by a learned potential (OrbMol-v2, with a cheap continuum), with single points and forces by B3LYP-D4 in C-PCM water in PySCF, 3 runs (31 to 37 atoms): 470 to 1,150 s each on 16 vCPUs (AMD EPYC, Intel Xeon).", "relaxation of the likeliest forms by B3LYP-D4 in C-PCM water, in PySCF, 2 runs (31 to 37 atoms): 1,842 to 2,608 s each on 16 vCPUs (AMD EPYC).", "a search by a learned potential (OrbMol-v2, with a cheap continuum), with single points by B3LYP-D4 in C-PCM water in PySCF, 2 runs (3 to 9 atoms): 18 to 55 s each on 8 vCPUs (AMD EPYC).", "relaxation of the likeliest forms by B3LYP-D4 in C-PCM water, in PySCF, 2 runs (3 to 9 atoms): 17 to 33 s each on 4 vCPUs (AMD EPYC).", "vibrations by B3LYP-D4 in C-PCM water, in PySCF, 2 runs (3 to 9 atoms): 5 to 77 s each on 4 vCPUs (AMD EPYC).", "def2-TZVPD single points in PySCF, in four functionals in SMD water, and in ωB97M-V also in C-PCM and a vacuum, 3 runs (3 to 25 atoms): 11 to 1,949 s each on 4 vCPUs (AMD EPYC, Intel Xeon).", "def2-TZVPD single points in PySCF, in four functionals in SMD water, and in ωB97M-V also in C-PCM and a vacuum, 6 runs (28 to 34 atoms): 1,145 to 2,132 s each on 8 vCPUs (AMD EPYC, Intel Xeon).", "vibrations by B3LYP-D4 in C-PCM water, in PySCF, 7 runs (28 to 37 atoms): 656 to 1,555 s each on 32 vCPUs (AMD EPYC, Intel Xeon).", "a search of outer waters by a learned potential (OrbMol-v2, with a cheap continuum), 7 runs (45 to 73 atoms): 758 to 1,776 s each on 32 vCPUs (AMD EPYC, Intel Xeon).", "relaxation with outer waters by B3LYP-D4 in C-PCM water, in PySCF, 4 runs (64 to 73 atoms): 1,359 to 3,254 s each on 32 vCPUs (AMD EPYC, Intel Xeon).", "def2-TZVPD single points in PySCF, in three functionals in SMD water, 2 runs (64 to 67 atoms): 1,658 to 2,511 s each on 32 vCPUs (AMD EPYC, Intel Xeon).", "vibrations with outer waters by B3LYP-D4 in C-PCM water, in PySCF, 17 runs (45 to 70 atoms): 1,220 to 3,942 s each on 32 vCPUs (AMD EPYC, Intel Xeon).", "relaxation with outer waters by B3LYP-D4 in C-PCM water, in PySCF, 3 runs (45 atoms): 362 to 389 s each on 16 vCPUs (AMD EPYC, Intel Xeon).", "def2-TZVPD single points in PySCF, in three functionals in SMD water, 3 runs (45 atoms): 519 to 800 s each on 16 vCPUs (AMD EPYC, Intel Xeon).", "def2-TZVPD single points in PySCF, in four functionals in SMD water, and in ωB97M-V also in C-PCM and a vacuum (37 atoms): 1,564 s on 16 vCPUs (AMD EPYC).", "def2-TZVPD single points in PySCF, in three functionals in SMD water, 2 runs (70 to 73 atoms): 1,970 to 1,998 s each on 60 vCPUs (Intel Xeon)."]}